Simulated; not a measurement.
{"formula": "Sr3AgO4", "space_group": "P4/mmm", "property": "Bader charges", "method": {"name": "r²SCAN, with Bader's analysis of the density", "program": "our DFT code", "known_error": "In our tests on over 100 crystals, our DFT code's and VASP's mean charges of an element differed by 0.01 e in the median, and by about 0.3 e at most, in perchlorates, where our DFT code's match a calculation with all the electrons."}, "notes": ["Sites are numbered by element in the order of the structure's list, and are given only where an element's atoms differ by 0.05 e or more.", "A Bader charge is not an oxidation state: in a salt it's usually smaller, and in an alloy it also counts how the atoms share the space.", "Our own script averages the atoms' charges, and gives any maximum of the density on a bond between two like atoms of a non-metal or metalloid to those atoms.", "Electrons between the atoms, as in an electride, count as an atom's unless the density has a maximum there.", "The remaining notes are on the crystal's structure and ground state.", "Without a U, r²SCAN can turn an insulating oxide or halide with moments into a metal.", "r²SCAN can give a metal moments that are too large, or that the real one lacks, and can choose the wrong order."], "caution": "The crystal's structure or ground state is in some doubt; see the notes after the results.", "structure": {"cell": {"a": 3.603, "c": 9.933}, "sites": [["Ag", "1a", 0, 0, 0], ["Sr", "1b", 0, 0, 0.5], ["Sr", "2h", 0.5, 0.5, 0.2355], ["O", "1c", 0.5, 0.5, 0], ["O", "1d", 0.5, 0.5, 0.5], ["O", "2g", 0, 0, 0.238]], "relaxed_in": "r²SCAN", "starting_structure": "a calculated one from the Alexandria database"}, "values": {"mean_charges_e": {"Ag": 0.75, "Sr": 1.54, "O": -1.34}, "charges_of_unlike_sites_e": {"O1": -1.11, "O2": -1.53, "O3": -1.37}, "mean_basin_volumes_Å3": {"Ag": 17.6, "Sr": 16.5, "O": 15.5}}, "ground_state": {"method": "r²SCAN", "program": "our DFT code", "energy_above_hull_meV_per_atom": 98, "magnetic_order": "antiferromagnetic", "kind_of_order_is_decided_in_this_method": false}, "notes_on_the_results": {"notes": ["The remaining notes are on the crystal's structure and ground state.", "The magnetic order is undecided, since the lowest states are too close to rank with confidence.", "Its largest moments lie on anions, and r²SCAN could have missed a gap that needs a distortion, or an order of the orbitals or charges."]}, "run_times": {"this_property": ["Our DFT code, r²SCAN single point with Bader charges (16 atoms, 392 k-points, spin-polarised): 20 s on 16 vCPUs (AMD EPYC)."]}}